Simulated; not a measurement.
{"formula": "GaAlSb2", "space_group": "I-42d", "property": "large polarons", "method": {"name": "r²SCAN+rVV10, by Fröhlich's model and Feynman's solution of it, from the band masses, the Born charges and the vibrations at Γ, with the response to a field in r²SCAN", "program": "dft", "known_error": "In our tests on six simple semiconductors and halides, the electrons' coupling lay within 20% of the value that follows from measurements in five (listed by Devreese, arXiv:cond-mat/0004497) and was half of it in CuCl (whose measured phonon we took from memory), and holes, edges of d or f bands and compounds of Pb, Bi or Po weren't tested."}, "notes": ["Spin–orbit coupling is left out. Where an edge is made of the levels of Sb, other than s levels, it can change that carrier's mass severalfold, and the other values change with the mass.", "Masses are in electron masses, at the polar phonons' energy from each band edge, and α is the Fröhlich coupling. The model leaves out short-range forces, which can trap a carrier whatever its α.", "Here k is in the reciprocal vectors of the cell that is given.", "The remaining notes are on the crystal's structure and ground state.", "Without spin–orbit coupling, a narrow gap in r²SCAN+rVV10 of a compound of Sb, Te, Hg or Tl can be too wide as well as too narrow.", "With spin–orbit coupling a gap in r²SCAN+rVV10 is usually too narrow, so it needn't be nearer the real one than the gap without."], "caution": "Some of these results are doubtful; see the notes after them.", "structure": {"cell": {"a": 6.141, "c": 12.228}, "sites": [["Ga", "4a", 0, 0, 0], ["Al", "4b", 0, 0, 0.5], ["Sb", "8d", 0.2476, 0.25, 0.125]], "relaxed_in": "r²SCAN+rVV10", "starting_structure": "a calculated one from the Alexandria database"}, "values": {"electron_frohlich_coupling": 0.07, "electron_polaron_binding_meV": 2.3, "electron_polaron_mass_m_e": 0.16, "hole_frohlich_coupling": 0.094, "hole_polaron_binding_meV": 3.0, "hole_polaron_mass_m_e": 0.33, "mean_longitudinal_polar_phonon_meV": 32}, "ground_state": {"method": "r²SCAN+rVV10", "program": "dft", "energy_above_hull_meV_per_atom": 3, "magnetic_order": "none"}, "notes_on_the_results": {"notes": ["ε∞ is 12.19 and ε₀ is 13.4, and 1/ε∞ − 1/ε₀, as a mean over directions, is 0.00764. The longitudinal polar modes that screen most lie between 26 and 40 meV.", "Electrons, at the zone-boundary point k = (0.5, 0.5, 0): the conductivity mass is 0.16, and α uses ⟨√m⟩² = 0.19, over 2 bands. Summed over the polar modes, α is 0.07, and with a mean phonon of 32 meV the length √(ħ/2mω) is 24.7 Å. The polaron is bound by 2.3 meV, and its mass is 0.16. With the band's anisotropy, the coupling adds to the polaron's mass, to first order, as α = 0.09 would in a round band. By direction and band, the masses run from about 0.099 to 1.3 or more, so one mass stands for them only roughly. Another valley at a point near k = (0.13, 0, 1), 0.10 eV further from the gap, is left out.", "Holes, at Γ: the conductivity mass is 0.33, and α uses ⟨√m⟩² = 0.35, over 3 bands. Summed over the polar modes, α is 0.09, and with a mean phonon of 32 meV the length √(ħ/2mω) is 18.4 Å. The polaron is bound by 3.0 meV, and its mass is 0.33. By direction and band, the masses run from about 0.059 to 1.3 or more, so one mass stands for them only roughly.", "Each band within 0.12 eV of an edge is calculated out to 0.4 Å⁻¹ from it, and interpolated smoothly between the calculated directions. The conductivity mass is from the carriers' mean squared speed in those bands, by Boltzmann's weights. Their kT is set to two fifths of the phonons' energy, so that a parabolic band's current would be carried at that energy.", "For the coupling and the range of masses, a band is taken as a parabola in each direction, which understates α and the polaron's mass where it flattens further out. Where it doesn't reach the phonons' energy, the parabola is fitted where it comes nearest to that, and is rough. In the coupling, a split-off band counts by its Boltzmann factor at 300 K, or is left out if it's over 0.04 eV away and flat in some direction. A polaron's mass is the conductivity mass times the factor that Feynman's whole solution gives for the ellipsoid that best fits its band.", "With so narrow a calculated gap, ε∞ and a light band's mass can be far off, and the polarons' values with them."]}, "run_times": {"this_property": ["r²SCAN+rVV10 finite-difference Γ-point phonons with their ground state (8 atoms, 5×5×5 k-mesh): 48 s on 16 vCPUs (AMD EPYC).", "r²SCAN DFPT permittivity and Born charges with their ground state (8 atoms, 5×5×5 k-mesh, 9×9×9 k-mesh for the density and further k-points of its own for the field's response): 66 s on 16 vCPUs (AMD EPYC).", "r²SCAN+rVV10 single point with band energies, 6 runs (8 atoms, 36 k-points): from 7 s (bands at 3 k-points) to 47 s (bands at 169 k-points) on 4 vCPUs, summing to 1.7 min.", "Together these used 37 vCPU-minutes."]}}